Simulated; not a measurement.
{"formula": "In6IrO12", "space_group": "R-3", "property": "barrier to an ion's migration", "of": {"ion": "In", "charge": 3, "mechanism": "vacancy", "path": "the easiest that leads in all three directions"}, "method": {"name": "r²SCAN in a supercell, on paths from nudged elastic bands in the learned potential PET-OMat", "program": "The DFT code, with UPET 0.3.1 and ASE 3.30 for the paths", "known_error": ""}, "notes": ["The barrier is the least energy, above the lowest form of one isolated vacancy, at which the hops that were found join into one network in three directions. The energy to make the vacancy, its binding to other defects, and zero-point motion are left out.", "The supercell has 76 atoms and repeats every 9.0 Å, with the crystal's lattice held. The vacancy is made by removing In³⁺, against a uniform background charge, so no polaron goes with it. A real vacancy may take a lower charge than that.", "The potential's own figures come from structures that the learned potential PET-OMat relaxed and DFT didn't. The potential was trained on PBE, and has no notion of charge.", "The search follows a limited number of forms and hops, and can miss a lower path.", "Fixed settings of the search for hops, unless a run says otherwise: BFGS relaxes the defect's forms to 0.015 eV/Å or for 150 steps, whichever comes first. Each hop is first relaxed halfway along, in up to 5 of the roomiest ways past the atoms in between. Only hops that may bear on a barrier, and a few more, get a band, by one of those ways. Another way gets one only if its middle lies below that band's top, so a lower way can be missed. A band starts with 5 to 9 images between its ends, and has springs of 1 eV/Å² and the improved tangent. FIRE moves it to 0.3 eV/Å or for 25 steps, and then, with its top image climbing and looser limits for the others, to 0.04 eV/Å or for 80 steps. A band that passes a resting place is split there. A top image that hasn't settled is then moved on its own, by BFGS. A hop is given up if its ends relax to other places, if over 0.12 eV/Å is left on its top image, or if an atom jumps over 2.2 Å between images. In a larger cell BFGS relaxes each form and saddle to 0.01 eV/Å or for 110 steps, with a saddle kept from moving along its unstable mode, or along its band if none is found. It counts as lost there if its fastest atom's distance to one of its 4 nearest neighbours changes by over 0.3 Å. Any band still running 120 minutes into the search is stopped, and so is any relaxation at 180 minutes.", "Fixed settings of the denser bands in PET-OMat: up to 12 hops that still have no saddle, and may decide the easiest path or the barrier that was asked for, get such bands from two starts, and keep the lower. Those have 7 to 35 images between their ends, whatever number the run has set, and springs of 5 eV/Å². FIRE moves them whole for up to 250 steps, and only then do their top images climb, by BFGS. They are given up 220 minutes into the search, and in this potential the search's other two limits on time are 180 minutes longer than usual.", "Fixed settings of DFT's correction of a hop: it takes up to 10 quasi-Newton steps, which start from the potential's force constants and move no atom over 0.2 Å. They end once the next is predicted to change the energy by under 0.02 eV, or 0.06 after the last that is allowed, and that change is added. A saddle whose first forces reach 0.15 eV/Å (rms) is also tested by a step off it, if any step is left.", "The values leave out spin–orbit coupling.", "The remaining notes are on the crystal's structure and ground state.", "With spin–orbit coupling a gap in r²SCAN is usually too narrow, so it needn't be nearer the real one than the gap without.", "The magnetic orders were compared without spin–orbit coupling, which is strong on Ir, and can change which is lowest.", "r²SCAN can choose the wrong magnetic order, or give one to a crystal that really has none."], "caution": "Some of these results are doubtful; see the notes after them.", "values": {"barrier_in_all_three_directions_eV": 1.85, "hops_calculated_in_DFT": [{"between": "two In sites", "length_Å": 3.86, "direction": "in the ab plane", "saddle_above_the_lowest_form_eV": 1.51}, {"between": "two In sites", "length_Å": 3.46, "saddle_above_the_lowest_form_eV": 1.85}], "neighbours_of_the_moving_ion": {"at_the_limiting_saddle": "3 O at 1.98 to 2.10 Å", "nearest_other_atom_there": "O at 2.36 Å", "nearest_O_there_had_they_not_moved": "1.73 to 1.96 Å", "nearest_O_when_it_is_on_its_lattice_site": "6 at 2.07 to 2.28 Å"}, "by_the_learned_potential_alone": {"barrier_in_all_three_directions_without_size_correction_eV": 1.66, "energies_along_the_limiting_hop_without_size_correction_eV": [0.0, 0.13, 0.51, 1.15, 1.54, 1.66, 1.05, 0.22, 0.01], "limiting_hop_bows_by_Å": 0.7}}, "structure": {"cell": {"a": 9.476, "c": 8.977}, "sites": [["In", "18f", 0.0367, 0.2514, 0.6458], ["Ir", "3a", 0, 0, 0], ["O", "18f", 0.0224, 0.2201, 0.3956], ["O", "18f", 0.0252, 0.1834, 0.8849]], "relaxed_in": "r²SCAN", "starting_structure": "a calculated one from the Alexandria database"}, "ground_state": {"method": "r²SCAN", "program": "dft", "energy_above_hull_meV_per_atom": 22, "magnetic_order": "antiferromagnetic"}, "notes_on_the_results": {"notes": ["The barrier isn't corrected for the strain between the defect and its periodic copies, which is often worth 0.1 eV. The potential's correction, from a cell of 304 atoms (16.2 Å), wasn't applied, since not every form and saddle could be followed into that cell. By a sum over point charges, the charge's interaction with its copies makes the barrier too high by about 1.9 eV divided by the static permittivity, which wasn't calculated.", "The supercell's net moment is 2.0 μB with the vacancy at rest, and 0.0 at the saddle. Each was started from one pattern of spins, and other states of the spins or orbitals, which weren't searched, could shift the barrier.", "On the potential's vacancy and saddle, r²SCAN found forces of 0.56 eV/Å (rms). Relaxing them in r²SCAN moved atoms by up to 0.23 Å. That took 4 steps for the vacancy and 5 steps for the saddle.", "Of 6 candidate hops, the potential has a finished band for 5. With no correction for the cell's size, it has the limiting hop's top at 1.66 eV. The lowest hops that this calculation left to the potential are one of 3.44 Å, with its top at 1.80 eV; one of 3.37 Å, at 2.12 eV; one of 3.53 Å, at 2.35 eV. Those with no finished band include one of 4.00 Å, whose roughly relaxed middle lies at 2.53 eV.", "The easiest path takes 1.85 eV, by a calculation that rests partly on structures which only the potential relaxed.", "To the potential this lattice is squeezed, with a mean pressure of 6.5 GPa, which can shift its own values. PET-OMat takes no spins as input, and learned mostly from parallel ones.", "In the supercell the potential has 1.66 eV for the saddle that limits its own easiest path, and on the same structures, with no atom moved, a second potential, MACE-MPA-0, has 1.69 eV.", "The remaining notes are on the crystal's structure and ground state.", "The ground state's band edges weren't searched for again with spin–orbit coupling, so its gap with that may be too wide.", "Without a U, the gap in r²SCAN of a compound with moments on an open d shell can be several times too narrow."]}, "run_times": {"this_property": ["The learned potential PET-OMat, relaxations and nudged elastic bands for a vacancy's hops, then single points of the smaller cell in MACE-MPA-0 (75 atoms, at least 5 paths, minima and saddles relaxed again with 303 atoms): 10 min on 16 vCPUs (AMD EPYC).", "The learned potential PET-OMat, finite-difference Hessian to precondition DFT's steps, 3 runs (75 atoms): 44 to 45 s each on 4 vCPUs, summing to 2.2 min.", "r²SCAN single point, 20 runs (75 atoms, 4 k-points, spin-polarised, charged cell): 17 to 34 s each on 16 vCPUs, summing to 7.5 min.", "Together these used 4.9 vCPU-hours."]}}